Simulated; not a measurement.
{"formula": "LaPtCl", "space_group": "R-3m", "property": "one free layer's structure and bands, and the energy to peel it off the crystal", "method": {"name": "r²SCAN+rVV10, with HSE06 for the gap that is marked so", "program": "dft", "known_error": "In our tests its exfoliation energies lay within the wide scatter of measurements for three crystals and 35% under the one measurement for a fourth, the gaps of 11 monolayers were on average a fifth narrower than tunnelling spectra give on a substrate (which itself narrows them), and the ionisation energies of three dichalcogenides were within 0.15 eV of the usual values on a substrate, so that with the narrow gaps their affinities came out 0.4 to 0.6 eV too large, while wide-gap BN's ionisation energy was 1.5 eV too small. Those tests were all without HSE06."}, "notes": ["The layer's other figures leave out spin–orbit coupling.", "The shortest contact between the crystal's layers is Cl–Cl.", "The layer was relaxed with about 14 Å of vacuum between its images, keeping its symmetry, and wasn't tested for distortions or unstable vibrations. Its cell is converged to about 0.3% by its stress, with any steps made between relaxations in fixed cells.", "The space group and the ground state are the bulk crystal's, as are the sizes of the errors in the later notes, though their warnings about the method hold for the layer too.", "The remaining notes are on the crystal's structure and ground state.", "In our tests on compounds of Rh, Ir, Pd, Pt or Au with oxygen or a halogen, the gap in r²SCAN+rVV10 was typically 30 to 50% narrower than HSE06's, which may itself be too wide."], "caution": "Some of these results are doubtful; see the notes after them.", "values": {"exfoliation_energy_meV_per_Å2": 15.0, "exfoliation_energy_meV_per_atom": 40, "layer_band_gap_eV": 1.38, "layer_gap_is_direct": false, "layer_least_direct_gap_eV": 1.54, "layer_valence_top_at": "a point 0.4 of the way from Γ to K", "layer_conduction_bottom_at": "M", "layer_band_gap_hse06_eV": 1.49, "layer_band_gap_with_spin_orbit_eV": 1.35, "layer_ionisation_energy_eV": 5.31, "layer_electron_affinity_eV": 3.94, "layer_magnetic_order": "none", "layer_thickness_between_outermost_nuclei_Å": 7.53, "layer_strain_when_freed_percent": -0.9, "layer_spacing_in_the_crystal_Å": 9.88, "shortest_contact_between_layers_Å": 3.54}, "structure": {"free_layer": {"layer_group_in_its_standard_setting": "p-3m1", "cell": {"a": 4.279, "b": 4.279, "gamma": 120.0}, "columns": ["element", "x", "y", "height_Å"], "atoms": [["La", 0.0, 0.0, -2.091], ["La", 0.0, 0.0, 2.091], ["Pt", 0.6667, 0.3333, -0.525], ["Pt", 0.3333, 0.6667, 0.525], ["Cl", 0.3333, 0.6667, -3.767], ["Cl", 0.6667, 0.3333, 3.767]], "relaxed_in": "r²SCAN+rVV10"}, "bulk_crystal": {"cell": {"a": 4.32, "c": 29.633}, "sites": [["La", "6c", 0, 0, 0.0693], ["Pt", "6c", 0, 0, 0.3501], ["Cl", "6c", 0, 0, 0.2091]], "relaxed_in": "r²SCAN+rVV10", "starting_structure": "a calculated one from the Alexandria database"}}, "ground_state": {"method": "r²SCAN+rVV10", "program": "dft", "energy_above_hull_meV_per_atom": 67, "magnetic_order": "none"}, "notes_on_the_results": {"notes": ["Where the edges lie is less sure than the gap, since other valleys may come close.", "In HSE06, by the DFT code, at the same positions and without spin–orbit coupling, the layer's gap is 1.49 eV, indirect by 0.30 eV. The crystal's gap in HSE06 is 1.41 eV.", "In the DFT code's r²SCAN+rVV10, the layer's gap is 1.35 eV with spin–orbit coupling and 1.38 eV without."]}, "run_times": {"this_property": ["r²SCAN+rVV10 single point, 9 runs (6 atoms): from 7 s (36 k-points, cell with vacuum) to 20 s (108 k-points) on 4 vCPUs (Intel Xeon), summing to 97 s.", "r²SCAN+rVV10 relaxation in a fixed cell, 3 runs (6 atoms, 36 k-points, cell with vacuum, 5 steps): 12 to 20 s each on 4 vCPUs (Intel Xeon), summing to 51 s.", "r²SCAN+rVV10 single point with band energies, 4 runs (6 atoms, 36 k-points, cell with vacuum): from 13 s (bands at 33 k-points) to 16 s (bands at 42 k-points) on 4 vCPUs (Intel Xeon), summing to 58 s.", "r²SCAN+rVV10 single point with band energies, 2 runs (6 atoms, 36 k-points, bands at 86 k-points, cell with vacuum): 9 s each on 16 vCPUs (Intel Xeon).", "HSE06 single point with band energies, 2 runs (6 atoms): 33 s (100 k-points, bands at 3 k-points) and 66 s (98 k-points, bands at 5 k-points, cell with vacuum) on 16 vCPUs (Intel Xeon).", "r²SCAN+rVV10+SOC single point with band energies (6 atoms, 25 k-points, bands at 13 k-points, cell with vacuum): 11 s on 16 vCPUs (Intel Xeon).", "Together these used 48 vCPU-minutes."]}}